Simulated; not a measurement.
{"formula": "CeAgF5", "space_group": "C2/c", "property": "electric field gradients and quadrupole couplings", "method": {"name": "r²SCAN", "program": "dft", "known_error": "In our tests on 74 crystals, 83 quadrupole couplings of various elements lay typically 10% from the measured ones, and within 25% four times in five, though small ones can be far off."}, "notes": ["The gradients are for atoms at rest. Vzz is the tensor's principal value of largest size. A site's number counts its element's sites in the structure's order.", "Spin–orbit coupling is left out, which can move the gradients at and beside Ce. In our tests it moved some heavy elements' by next to nothing, and Bi's in Bi₂Se₃ by over half.", "The remaining notes are on the crystal's structure and ground state.", "r²SCAN puts Cu's and Ag's filled d levels too high, so such a compound's gap is typically 1 to 2 eV too narrow, and can close."], "caution": "Some of these results are doubtful; see the notes after them.", "structure": {"cell": {"a": 9.705, "b": 6.948, "c": 8.854, "beta": 116.82}, "sites": [["Ag", "4e", 0, 0.4704, 0.25], ["Ce", "4a", 0, 0, 0], ["F", "4e", 0, 0.0835, 0.25], ["F", "8f", 0.0412, 0.2938, 0.9674], ["F", "8f", 0.241, 0.0589, 0.632]], "relaxed_in": "r²SCAN", "starting_structure": "a calculated one from the Alexandria database"}, "values": {"sites": {"Ag": {"Vzz_1e21_V_per_m2": -5.77, "asymmetry": 0.07, "Vzz_axis": "towards a neighbouring F"}, "Ce": {"Vzz_1e21_V_per_m2": 14.8, "asymmetry": 0.37}, "F1": {"Vzz_1e21_V_per_m2": 3.34, "asymmetry": 0.88}, "F2": {"Vzz_1e21_V_per_m2": 4.07, "asymmetry": 0.74}, "F3": {"Vzz_1e21_V_per_m2": 6.51, "asymmetry": 0.15}}}, "ground_state": {"method": "r²SCAN", "program": "dft", "energy_above_hull_meV_per_atom": 99, "magnetic_order": "none"}, "notes_on_the_results": {"notes": ["By Löwdin's projections, Ag's d orbitals hold 9.89 electrons, and dxy + dx²−y² − (dxz + dyz)/2 − dz² is +0.06, with z along the axis of Vzz. These counts move charge from anions to cations, so they compare only between sites with like neighbours, and to about 0.03 electron. A positive imbalance makes Vzz more positive, but uneven p orbitals, which aren't counted, often outweigh it.", "Where the asymmetry is near 1, Vzz's sign and axis say little."]}, "run_times": {"this_property": ["r²SCAN single point with electric field gradients (14 atoms, 180 k-points): 18 s on 16 vCPUs (AMD EPYC).", "r²SCAN single point (14 atoms, 180 k-points): 28 s on 16 vCPUs (Intel Xeon).", "Together these used 12 vCPU-minutes."]}}